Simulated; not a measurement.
{"formula": "Sc4RuSb", "space_group": "P2_1/m", "property": "altermagnetism and spin splitting", "method": {"name": "r²SCAN", "program": "dft", "known_error": "Its classing of a given order agreed with a second analysis for all 137 antiferromagnets in our tests, so it is as sure as the calculated order and structure."}, "notes": ["The values leave out spin–orbit coupling.", "The remaining notes are on the crystal's structure and ground state.", "r²SCAN can give a metal moments that are too large, or that the real one lacks, and can choose the wrong order."], "structure": {"cell": {"a": 5.248, "b": 6.109, "c": 8.055, "beta": 99.63}, "sites": [["Sc", "2e", 0.1373, 0.25, 0.0571], ["Sc", "2e", 0.7815, 0.25, 0.6561], ["Sc", "4f", 0.3193, 0.509, 0.752], ["Ru", "2e", 0.6282, 0.25, 0.9621], ["Sb", "2e", 0.2258, 0.25, 0.4261]], "relaxed_in": "r²SCAN", "starting_structure": "a calculated one from the Alexandria database"}, "values": {"is_altermagnet": false, "largest_spin_moment_within_a_sphere_μB": 0.29}, "ground_state": {"method": "r²SCAN", "program": "dft", "energy_above_hull_meV_per_atom": 68, "magnetic_order": "antiferromagnetic"}, "notes_on_the_results": {"notes": ["In the calculated order, spins are parallel out to 6.11 Å, and opposed in all of the Sc2–Sc2 pairs at 6.41 Å and in all at 7.36 Å. An element's sites are numbered as they come in the structure. The real crystal's pattern can be another.", "It isn't an altermagnet, since a translation takes one spin's atoms to the other's, which makes the two spins' bands the same at every k-point. None of the orders that were searched is one."]}}